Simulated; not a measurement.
{"formula": "Zr2Pd2AgAuIn2", "space_group": "P-4m2", "property": "plasma frequency and Fermi velocity", "method": {"name": "r²SCAN", "program": "The DFT code and BoltzTraP2 26.3.1", "known_error": "In our tests on 28 metals, its plasma frequencies missed the measured ones by 13% in the median and were mostly too high, most of all in the magnets Fe and FeSn, at 1.7 and 2.6 times the measured."}, "notes": ["BoltzTraP2 interpolated the bands from 144 irreducible k-points. The sums over the Fermi surface are at 300 K, without spin–orbit coupling. The plasma frequency is Drude's, unscreened. All electrons are taken to have one mean free path λ, which isn't calculated. Correlations that make electrons heavier are left out."], "values": {"plasma_frequency_eV": 4.38, "rms_fermi_velocity_1e5_m_per_s": 5.97, "resistivity_times_mean_free_path_1e-16_ohm_m2": 16.0, "lowest_plasma_frequency_eV": 4.19, "highest_plasma_frequency_eV": 4.47, "resistivity_times_mean_free_path_along_best_axis_1e-16_ohm_m2": 15.3, "resistivity_times_mean_free_path_along_worst_axis_1e-16_ohm_m2": 17.6}, "structure": {"cell": {"a": 4.718, "c": 6.666}, "sites": [["Zr", "2g", 0, 0.5, 0.2569], ["Pd", "1a", 0, 0, 0], ["Pd", "1c", 0.5, 0.5, 0.5], ["Ag", "1b", 0.5, 0.5, 0], ["Au", "1d", 0, 0, 0.5], ["In", "2g", 0, 0.5, 0.7553]], "relaxed_in": "r²SCAN", "starting_structure": "a calculated one from the Open Quantum Materials Database"}, "ground_state": {"method": "r²SCAN", "program": "dft", "energy_above_hull_meV_per_atom": 48, "magnetic_order": "none"}, "notes_on_the_results": {"notes": ["The plasma frequency is 4.47 eV in the ab plane and 4.19 along c, with a root mean square of 4.38. On their own k-mesh, these sums have 0.38 states per eV and atom at the Fermi level.", "The resistivity times λ is 15.3 × 10⁻¹⁶ Ω m² in the ab plane and 17.6 along c, with a harmonic mean of 16.0."]}, "run_times": {"this_property": ["r²SCAN single point with band energies, 2 runs (8 atoms, 294 k-points): 23 s (bands at 60 k-points) and 32 s (bands at 144 k-points) on 4 vCPUs (AMD EPYC).", "r²SCAN single point with band energies (8 atoms, 294 k-points, bands at 320 k-points): 19 s on 16 vCPUs (AMD EPYC).", "BoltzTraP2, band interpolation and Boltzmann transport, 2 runs (8 atoms): 5 s (5 bands, 60 irreducible k-points) and 5 s (6 bands, 144 irreducible k-points) on 4 vCPUs (AMD EPYC).", "Together these used 9.4 vCPU-minutes."]}}